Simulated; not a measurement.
{"formula": "Ce2N2Se", "space_group": "P-3m1", "property": "band gap", "method": {"name": "HSE06, without phonons or spin–orbit coupling, but for the values that name the coupling", "program": "dft", "known_error": "In our three tests on gaps that end in an empty f level, HSE06 without spin–orbit coupling lay 0 to 1.1 eV above the measured optical gap."}, "values": {"band_gap_eV": 1.9, "gap_type": "direct", "valence_top_at": "Γ", "conduction_bottom_at": "Γ", "least_direct_gap_eV": 1.9, "band_gap_with_spin_orbit_eV": 1.87}, "structure": {"cell": {"a": 3.929, "c": 6.984}, "sites": [["Ce", "2d", "1/3", "2/3", 0.2972], ["N", "2d", "1/3", "2/3", 0.6239], ["Se", "1a", 0, 0, 0]], "relaxed_in": "r²SCAN", "starting_structure": "a calculated one from the Materials Project"}, "ground_state": {"method": "r²SCAN", "program": "dft", "energy_above_hull_meV_per_atom": 0, "band_gap_eV": 1.1, "magnetic_order": "none"}, "notes_on_the_results": {"notes": ["The gap with spin–orbit coupling is HSE06's, less the 0.03 eV that the coupling takes from the gap in r²SCAN on this structure."]}, "run_times": {"this_property": ["HSE06 single point with band energies (5 atoms, 196 k-points, bands at 5 k-points): 47 s on 16 vCPUs (AMD EPYC).", "r²SCAN+SOC single point with band energies (5 atoms, 144 k-points, with a search for the band edges over many further k-points): 20 s on 16 vCPUs (AMD EPYC).", "Together these used 18 vCPU-minutes.", "Of these, the runs added for a study of the band edges with spin–orbit coupling (methods run: r²SCAN+SOC) used 5.3 vCPU-minutes.", "A calculation may also rest on runs that weren't added for it."]}}